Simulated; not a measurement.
{"material": "amorphous SiO₂/largely crystalline HfO₂ with an oxide layer of Hg, at 3.6×10¹⁴ cations/cm²", "family": "thinner and thicker dipole layers between amorphous silica and largely crystalline hafnia", "design": {"dopant": "Hg", "codopant": null, "share": 50, "cations": 4}, "added_cations_1e14_per_cm2": {"Hg": 3.63}, "method": "Learned potentials made this structure. NEP89 quenched the two films, and PET-MAD relaxed them, and then, with every mass set to 25 u, melted the middle of the stack at 5000 K, held it at 3200 K for 4.5 ps, cooled it to 1400 K in 9 ps and then to 100 K, and relaxed it. r²SCAN at 500 eV (PAW, Γ point, dipole correction) then relaxed it for up to 12 steps, towards 0.12 eV/Å. Atoms tagged 0 stayed where the potentials put them, and those tagged 2 moved as one body. The undoped stacks' and crystalline oxides' values were calculated beforehand in the DFT code, with the same PAW files. A threshold shift is the vacuum step of a blank, which is the same stack with a layer of HfO₂, less this stack's. The blank's layer has as many cations as this one. What HSE06 adds to the blank is taken from a blank with eight. No cell was tested for whether bonds still join the silica to the hafnia.", "check_against_measurements": "At this dose the method failed its check. With La, Al and Y, mean shifts from the blank were 0.165 V off, where predicting no shift gives 0.166, though the three came out in the measured order. From the stack with no layer, which wasn't the check's zero, they were 0.05 V off. The measured values were interpolated or scaled from other doses, and the other elements and quantities are unchecked at this one. No measured shift was compared for Hg.", "limits": "There is no silicon channel, gate metal or fixed charge, and the layer was put at the interface by hand. The potentials have no explicit long-range electrostatics. PET-MAD's energies favour large dipoles more than r²SCAN's do, so it probably exaggerates differences between layers. The slab's free faces can set its gap. The melt's height is fixed by an assumed volume for each oxide, which the added thickness mostly repeats.", "note": "This is one small glass. Its step scatters from glass to glass by 0.6 to 1.2 V, depending on the layer, so only the mean of many is a prediction. A state's shares are as the DFT code divides it among the atoms, and another division would give other shares.", "zero_of_the_shifts": "The blank only adds HfO₂ to HfO₂, which should shift nothing, yet its vacuum step lies 0.21 ± 0.05 V from that of the stack with no layer, for an unknown cause. So the zero of these shifts is unsure by about that much, and those from the blank were mostly more negative than the measured ones.", "threshold_shift_of_all_cells_V": {"mean": -0.625, "standard_error": 0.087, "cells": 96, "mean_from_the_stack_with_no_layer": -0.365}, "r2SCAN": {"vacuum_step_hafnia_less_silica_eV": -1.458, "slab_gap_eV": 3.556, "highest_filled_state_shares": {"O": 0.93, "Si": 0.06, "Hf": 0.0, "Hg": 0.0}, "lowest_empty_state_shares": {"O": 0.55, "Si": 0.05, "Hf": 0.03, "Hg": 0.37}, "threshold_shift_V": -0.18, "largest_force_left_eV_per_angstrom": 0.047, "dopants": {"Hg": {"effective_coordination_number": 2.03, "oxygen_bond_angstrom": 2.007, "share_of_its_oxygens_on_Si": 1.0, "share_of_its_oxygens_on_Hf": 0.25}}, "Si_O_Si_bridges": 40, "oxygens_on_one_Si": 16, "O_O_bonds": 0}, "HSE06_on_that_structure": {"vacuum_step_hafnia_less_silica_eV": -1.55, "slab_gap_eV": 4.79}, "structure_from_the_learned_potentials": {"cell_angstrom": [10.5, 10.5, 28.0], "elements": "O O Si O Si O Si O O O O Si O Si O O Si O O O O O O Si O O O O Si O O O Si Si Si O O Si O O Si O Si O O Si Si O O Si O Si Si O Si Si O O O O O O O O O O O Si O O Si Si O O Hf Hf O O O Hf Hf O O O O Hf Hf O Hf O Hf Hf O O O O O O O Hf Hf O O O O O O O O O Hf Hf O O O Hf Hf O O Hf O Hf O O O O Hf O Hf Hf O Hf Hf O O O O O Hf O Hf O O O O O Hg O Hg Hg O Hg", "tags": "00001100111011010101000000110000100001011011001110101111010001100100101011122122111212212221211121221111211112211212122221222111222112221212122111111111", "positions_angstrom": [[2.664, 7.051, 7.565], [5.564, 3.476, 8.036], [6.219, 0.589, 7.066], [2.446, 10.055, 8.976], [5.002, 4.158, 11.997], [8.175, 0.217, 10.532], [6.163, 3.412, 6.536], [1.375, 8.033, 5.532], [3.519, 9.471, 14.522], [6.76, 6.531, 10.066], [9.566, 8.702, 11.713], [8.824, 4.387, 7.354], [5.194, 5.801, 11.969], [9.098, 0.682, 14.044], [7.292, 1.156, 8.178], [0.345, 6.363, 12.071], [5.41, 6.345, 6.042], [4.126, 7.069, 9.921], [6.736, 7.254, 5.733], [0.153, 10.435, 10.082], [0.376, 8.959, 7.784], [8.032, 5.595, 8.034], [9.531, 3.603, 8.594], [0.558, 3.048, 8.616], [3.46, 4.846, 8.615], [6.916, 9.828, 6.332], [3.752, 3.934, 13.03], [6.415, 3.526, 12.598], [0.179, 8.973, 6.185], [4.008, 6.889, 5.348], [3.392, 2.081, 8.636], [5.607, 4.732, 5.718], [8.764, 5.37, 15.564], [7.649, 8.38, 6.524], [3.836, 6.4, 8.492], [9.908, 4.815, 6.213], [5.872, 1.86, 6.069], [9.56, 10.284, 11.255], [5.21, 6.528, 7.641], [1.121, 8.058, 10.15], [7.254, 3.362, 13.996], [7.77, 8.082, 8.134], [5.454, 6.98, 10.888], [9.354, 6.809, 9.9], [9.162, 8.438, 5.886], [3.307, 0.58, 8.014], [7.972, 6.793, 9.075], [9.82, 0.681, 12.552], [8.312, 4.641, 14.21], [0.934, 4.253, 6.108], [9.793, 6.623, 15.302], [4.21, 3.451, 8.9], [6.95, 0.845, 9.755], [7.953, 10.003, 14.091], [1.022, 9.382, 9.206], [3.507, 8.277, 15.619], [0.987, 2.714, 5.486], [4.643, 3.634, 10.499], [1.383, 4.032, 7.637], [1.86, 5.415, 5.474], [4.829, 0.07, 7.762], [1.099, 2.997, 10.13], [5.595, 1.069, 10.4], [2.594, 0.757, 6.559], [7.766, 3.491, 6.554], [8.256, 2.082, 14.072], [0.278, 0.039, 5.679], [2.464, 6.873, 5.945], [5.794, 8.419, 11.508], [0.528, 1.597, 7.868], [10.357, 7.465, 10.994], [1.073, 1.298, 6.338], [2.096, 8.839, 16.666], [7.152, 1.504, 17.016], [8.572, 5.238, 18.536], [2.366, 8.663, 22.231], [0.896, 8.666, 20.838], [1.882, 1.768, 16.938], [8.867, 8.674, 20.63], [2.368, 1.661, 22.23], [8.599, 8.631, 18.492], [9.887, 1.797, 17.147], [7.439, 6.899, 18.782], [1.221, 10.414, 22.652], [10.254, 0.32, 15.13], [2.368, 5.159, 22.228], [10.284, 3.412, 21.115], [7.497, 5.781, 16.517], [7.621, 5.164, 22.215], [3.666, 6.911, 22.601], [5.03, 6.913, 21.125], [3.277, 1.673, 18.532], [3.664, 10.412, 22.606], [7.411, 3.547, 18.473], [10.036, 6.766, 18.731], [2.368, 7.008, 15.284], [8.867, 1.663, 20.633], [4.649, 1.556, 17.048], [0.899, 5.161, 20.832], [5.028, 10.413, 21.128], [3.337, 5.164, 18.508], [6.228, 3.43, 15.223], [4.713, 10.405, 19.038], [2.223, 7.021, 18.529], [3.613, 8.667, 20.645], [4.822, 5.076, 17.131], [10.059, 8.701, 17.045], [4.69, 3.343, 18.982], [4.487, 8.887, 17.011], [6.143, 8.664, 20.832], [5.032, 3.412, 21.125], [0.734, 3.369, 17.457], [9.958, 3.506, 19.046], [6.145, 1.661, 20.838], [9.946, 10.449, 18.894], [10.286, 6.913, 21.114], [3.227, 8.796, 18.613], [8.918, 6.916, 22.583], [6.475, 10.411, 22.65], [7.62, 8.664, 22.217], [8.871, 5.165, 20.63], [5.868, 6.975, 17.162], [1.22, 3.413, 22.652], [8.916, 10.416, 22.593], [3.617, 1.66, 20.644], [7.102, 8.702, 16.98], [0.559, 0.098, 17.042], [2.111, 10.447, 18.683], [7.622, 1.662, 22.221], [10.282, 10.416, 21.118], [3.665, 3.408, 22.601], [6.012, 10.411, 17.449], [8.516, 1.67, 18.548], [6.145, 5.164, 20.831], [6.476, 3.416, 22.646], [1.223, 6.91, 22.646], [4.72, 6.977, 18.915], [8.915, 3.415, 22.586], [0.922, 7.074, 16.937], [3.617, 5.159, 20.645], [5.861, 3.208, 17.15], [0.899, 1.664, 20.836], [6.477, 6.915, 22.645], [7.434, 10.359, 18.887], [9.611, 4.568, 16.712], [1.738, 5.095, 17.014], [8.871, 8.315, 14.594], [2.198, 3.428, 18.873], [3.209, 5.443, 14.241], [4.667, 9.065, 12.971], [4.832, 7.231, 15.407], [0.756, 4.635, 11.168]]}, "structure_after_r2SCAN": {"cell_angstrom": [10.5, 10.5, 28.0], "elements": "O O Si O Si O Si O O O O Si O Si O O Si O O O O O O Si O O O O Si O O O Si Si Si O O Si O O Si O Si O O Si Si O O Si O Si Si O Si Si O O O O O O O O O O O Si O O Si Si O O Hf Hf O O O Hf Hf O O O O Hf Hf O Hf O Hf Hf O O O O O O O Hf Hf O O O O O O O O O Hf Hf O O O Hf Hf O O Hf O Hf O O O O Hf O Hf Hf O Hf Hf O O O O O Hf O Hf O O O O O Hg O Hg Hg O Hg", "tags": "00001100111011010101000000110000100001011011001110101111010001100100101011122122111212212221211121221111211112211212122221222111222112221212122111111111", "positions_angstrom": [[2.664, 7.051, 7.565], [5.564, 3.476, 8.036], [6.219, 0.589, 7.066], [2.446, 10.055, 8.976], [4.723, 4.218, 11.953], [8.091, -0.131, 10.351], [6.163, 3.412, 6.536], [1.375, 8.033, 5.532], [2.962, 9.524, 14.275], [6.726, 6.604, 10.088], [9.623, 8.694, 11.773], [8.824, 4.387, 7.354], [5.086, 5.819, 11.946], [8.662, 0.738, 13.841], [7.292, 1.156, 8.178], [0.41, 6.353, 12.056], [5.41, 6.345, 6.042], [4.096, 7.111, 9.904], [6.736, 7.254, 5.733], [0.13, 10.429, 10.091], [0.376, 8.959, 7.784], [8.032, 5.595, 8.034], [9.531, 3.603, 8.594], [0.558, 3.048, 8.616], [3.46, 4.846, 8.615], [6.916, 9.828, 6.332], [3.348, 4.102, 12.831], [6.026, 3.443, 12.544], [0.179, 8.973, 6.185], [4.008, 6.889, 5.348], [3.392, 2.081, 8.636], [5.607, 4.732, 5.718], [8.15, 5.492, 15.403], [7.649, 8.38, 6.524], [3.836, 6.4, 8.492], [9.908, 4.815, 6.213], [5.872, 1.86, 6.069], [9.471, 10.223, 11.191], [5.21, 6.528, 7.641], [1.11, 8.055, 10.133], [6.846, 3.389, 13.924], [7.77, 8.082, 8.134], [5.398, 7.017, 10.905], [9.318, 6.819, 9.945], [9.162, 8.438, 5.886], [3.307, 0.58, 8.014], [7.952, 6.795, 9.087], [9.46, 0.783, 12.392], [7.821, 4.724, 14.045], [0.934, 4.253, 6.108], [9.204, 6.716, 15.125], [4.21, 3.451, 8.9], [6.943, 0.767, 9.733], [7.487, 10.095, 13.769], [1.014, 9.389, 9.206], [2.882, 8.363, 15.405], [0.987, 2.714, 5.486], [4.508, 3.621, 10.483], [1.383, 4.032, 7.637], [1.86, 5.415, 5.474], [4.829, 0.07, 7.762], [1.113, 2.97, 10.119], [5.652, 1.123, 10.435], [2.594, 0.757, 6.559], [7.766, 3.491, 6.554], [7.892, 2.157, 13.999], [0.278, 0.039, 5.679], [2.464, 6.873, 5.945], [5.677, 8.428, 11.61], [0.528, 1.597, 7.868], [10.372, 7.454, 11.004], [1.073, 1.298, 6.338], [1.441, 8.931, 16.434], [6.446, 1.559, 16.853], [7.854, 5.335, 18.359], [1.589, 8.743, 22.042], [0.118, 8.746, 20.649], [1.19, 1.855, 16.767], [8.089, 8.754, 20.442], [1.591, 1.741, 22.042], [7.893, 8.697, 18.302], [9.19, 1.856, 16.948], [6.68, 6.97, 18.588], [0.443, 10.494, 22.463], [9.75, 0.312, 14.955], [1.59, 5.239, 22.04], [9.506, 3.492, 20.927], [6.865, 5.953, 16.286], [6.843, 5.245, 22.026], [2.888, 6.992, 22.412], [4.253, 6.994, 20.936], [2.559, 1.75, 18.337], [2.886, 10.492, 22.417], [6.692, 3.639, 18.271], [9.278, 6.858, 18.59], [1.774, 7.071, 15.114], [8.089, 1.744, 20.444], [3.947, 1.63, 16.862], [0.121, 5.242, 20.644], [4.25, 10.493, 20.939], [2.626, 5.239, 18.309], [5.791, 3.509, 15.121], [3.971, 10.474, 18.845], [1.486, 7.106, 18.341], [2.835, 8.747, 20.456], [4.134, 5.156, 16.918], [9.4, 8.763, 16.889], [3.951, 3.434, 18.782], [3.811, 8.915, 16.822], [5.365, 8.745, 20.643], [4.254, 3.492, 20.936], [0.029, 3.446, 17.285], [9.218, 3.563, 18.855], [5.367, 1.742, 20.65], [9.205, 10.526, 18.712], [9.508, 6.994, 20.925], [2.518, 8.861, 18.417], [8.14, 6.997, 22.394], [5.697, 10.491, 22.461], [6.842, 8.745, 22.028], [8.093, 5.246, 20.441], [5.183, 7.047, 16.969], [0.443, 3.494, 22.463], [8.138, 10.496, 22.405], [2.839, 1.74, 20.456], [6.422, 8.794, 16.786], [-0.111, 0.162, 16.894], [1.389, 10.509, 18.495], [6.844, 1.742, 22.032], [9.505, 10.496, 20.929], [2.887, 3.489, 22.412], [5.316, 10.476, 17.29], [7.814, 1.747, 18.353], [5.367, 5.245, 20.642], [5.698, 3.497, 22.457], [0.445, 6.991, 22.458], [3.976, 7.047, 18.716], [8.138, 3.495, 22.398], [0.28, 7.164, 16.702], [2.839, 5.24, 20.456], [5.165, 3.273, 16.973], [0.121, 1.745, 20.647], [5.699, 6.995, 22.456], [6.707, 10.427, 18.723], [8.931, 4.671, 16.57], [1.056, 5.169, 16.82], [8.314, 8.4, 14.375], [1.468, 3.51, 18.699], [2.719, 5.572, 14.051], [4.343, 9.076, 12.91], [4.228, 7.324, 15.164], [0.833, 4.629, 11.142]]}, "run_times": ["melt and quench of 2 cells with the learned potential PET-MAD, 64 runs (152 atoms): 1,968 to 5,319 s each on 4 vCPUs (AMD EPYC, Intel Xeon).", "r²SCAN relaxation, 122 runs (152 atoms): 125 to 1,780 s each on 16 vCPUs (AMD EPYC, Intel Xeon).", "HSE06 single point, 4 runs (152 atoms): 335 to 426 s each on 16 vCPUs (AMD EPYC)."]}